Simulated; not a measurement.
{"formula": "Pd4Pt", "space_group": "R-3m", "property": "band gap", "method": {"name": "HSE06, without phonons or spin–orbit coupling", "program": "dft", "known_error": "In our tests HSE06 closed several narrow gaps, of up to 0.3 eV, and an optical one of 0.75 eV. A zero can also be false where the real crystal has a lower symmetry."}, "caution": "The crystal's structure or ground state is in some doubt; see the notes after the results.", "values": {"band_gap_eV": 0.0}, "structure": {"cell": {"a": 2.764, "c": 34.023}, "sites": [["Pd", "6c", 0, 0, 0.1999], ["Pd", "6c", 0, 0, 0.4005], ["Pt", "3a", 0, 0, 0]], "relaxed_in": "r²SCAN", "starting_structure": "a calculated one from the Alexandria database"}, "ground_state": {"method": "r²SCAN", "program": "dft", "energy_above_hull_meV_per_atom": 7, "band_gap_eV": 0.0, "band_gap_with_spin_orbit_eV": 0.0, "magnetic_order": "ferromagnetic"}, "notes_on_the_results": {"notes": ["Neither spin has a gap at the Fermi level in HSE06.", "The remaining notes are on the crystal's structure and ground state.", "DFT often gives a metal weak moments that the real one lacks, so this one's may not be real."]}, "run_times": {"this_property": ["HSE06 single point with band energies (5 atoms, 200 k-points, bands at 6 k-points, spin-polarised): 5.4 min on 16 vCPUs (AMD EPYC).", "HSE06 single point (5 atoms, 200 k-points, spin-polarised): 48 s on 16 vCPUs (AMD EPYC).", "Together these used 1.7 vCPU-hours."]}}